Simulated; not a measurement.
{"formula": "PdSn", "space_group": "P6_3/mmc", "property": "orbital make-up of the electronic states", "method": {"name": "r²SCAN, with Löwdin's projections of the states", "program": "our DFT code", "known_error": "In our tests on 61 crystals, our DFT code and VASP agreed within 0.05 eV on a centre and 1 point on a share nine times in ten, but another choice of orbitals often changes a share by 10 to 60% of itself, and typically moves a centre by 0.1 eV, or by 0.3 for an early metal's d and 0.7 for a metal's p."}, "notes": ["Our DFT code projects the states on free atoms' orbitals, made orthogonal by Löwdin's method, and our own script averages over energy, so counts and shares are approximate.", "A shell's centre is the mean energy of the middle 80% of its filled states, over all its element's atoms, and its marks are the means around their 10% and 90% points. Its count includes its share of the bonds, so a formally empty shell has one too.", "Energies are from the Fermi level, and states are counted down to −12 eV, or −17 for Sn 5s and Sn 5p. A shell may have gaps between its marks, so its centre is a mean and needn't be a level. Weight in a distant band can pull a mark far out, and the centre too.", "Densities of states are of both spins, and are converged to about 5%, except beside narrow peaks and in dips. Those at the Fermi level are averaged over about 0.1 eV, so beside a steep edge they take in its tail.", "The rest of the states lies in shells that aren't named, such as most elements' outer s, or in no orbital, as between the atoms. Most metals' empty p shells aren't projected on, so their neighbours' counts and shares take in part of that weight.", "These states are calculated without spin–orbit coupling, which would split Sn 5p."], "structure": {"cell": {"a": 4.092, "c": 5.55}, "sites": [["Pd", "2a", 0, 0, 0], ["Sn", "2c", "1/3", "2/3", 0.25]], "relaxed_in": "r²SCAN", "starting_structure": "a calculated one from the Alexandria database"}, "values": {"filled_shells": {"Pd 4d": {"electrons_per_atom": 9.3, "centre_eV": -3.56, "lower_mark_eV": -5.2, "upper_mark_eV": -2.2}, "Sn 5s": {"electrons_per_atom": 1.5, "centre_eV": -7.37, "lower_mark_eV": -9.3, "upper_mark_eV": -2.1}, "Sn 5p": {"electrons_per_atom": 2.5, "centre_eV": -3.15, "lower_mark_eV": -6.3, "upper_mark_eV": -0.5}}, "states_at_the_fermi_level_per_eV_per_atom": 0.45, "mean_states_per_eV_per_atom_in_ranges_from_the_fermi_level": {"−1.5 to 0 eV": 0.41, "−0.3 to 0 eV": 0.46, "0 to 0.3 eV": 0.47, "0 to 1.5 eV": 0.34}, "shares_at_the_fermi_level_percent": {"Sn 5p": 56, "Pd 4d": 31, "Sn 5s": 8, "the rest": 6}, "states_at_the_fermi_level_per_eV_per_atom_of_its_element": {"Pd 4d": 0.28, "Sn 5s": 0.067, "Sn 5p": 0.5}}, "ground_state": {"method": "r²SCAN", "program": "our DFT code", "energy_above_hull_meV_per_atom": 18, "magnetic_order": "none"}, "notes_on_the_results": {"notes": ["Within 1.5 eV of the Fermi level the density of states, per eV and atom and averaged over about 0.1 eV, is highest (0.48) at +0.20 eV. Within 1.5 eV of the Fermi level it is lowest (0.29) at +0.85 eV.", "The remaining notes are on the crystal's structure and ground state.", "The crystal lies 18 meV per atom above another structure of this formula, a measured one (COD 9008938) in space group Pnma."]}, "run_times": {"this_property": ["Our DFT code, r²SCAN single point with density of states (4 atoms, 700 k-points, 4,332-point k-mesh for the density of states): 22 s on 4 vCPUs (AMD EPYC)."]}}